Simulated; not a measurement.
{"material": "amorphous Ta₆₂Nb₂₃B₈Pd₇", "nominal_atomic_percent": {"B": 8.0, "Nb": 23.0, "Pd": 7.0, "Ta": 62.0}, "how_its_cells_were_made": "The learned potential PET-MAD-S 1.6 cooled 6 melts of about 100 atoms (starting temperature 4500 K) at 120 K/ps, with its pressure corrected to DFT's, to 45% of their starting temperature, and then to 300 K in a few ps. VASP, in r²SCAN at one k-point, without spin, then relaxed each glass's atoms and volume at 0 K. So fast a quench leaves more disorder than a real glass has, and the composition may really crystallise or unmix.", "cell": "Number 4 of 6. One cell's values scatter about the glass's.", "atoms_in_the_cell": {"B": 8, "Nb": 23, "Pd": 7, "Ta": 63}, "structure": {"method": "A learned potential's quench, relaxed in r²SCAN by VASP.", "cubic_cell_side_angstrom": 12.057, "positions_angstrom": {"B": [[0.88, 5.09, 7.56], [5.18, 8.62, 6.74], [2.15, 10.03, 11.89], [8.19, 1.04, 6.7], [10.71, 7.27, 1.63], [1.8, 4.37, 1.64], [0.04, 4.28, 1.82], [8.45, 4.05, 0.98]], "Nb": [[3.95, 7.7, 8.45], [8.28, 4.96, 10.61], [10.71, 11.08, 8.36], [7.57, 7.25, 11.45], [11.67, 6.06, 3.43], [1.41, 2.72, 6.44], [3.08, 0.81, 7.26], [0.84, 6.37, 0.68], [8.9, 7.36, 8.87], [7.0, 7.16, 6.5], [8.96, 4.69, 7.76], [8.52, 8.92, 1.44], [10.91, 6.8, 6.47], [9.44, 0.5, 10.38], [5.81, 7.25, 1.84], [5.11, 1.76, 9.01], [0.13, 1.18, 11.37], [3.35, 8.59, 1.24], [0.06, 10.56, 10.86], [4.73, 8.23, 4.29], [10.38, 8.37, 3.69], [1.2, 3.64, 3.73], [11.38, 1.8, 4.84]], "Pd": [[9.06, 9.12, 6.72], [2.74, 10.38, 3.33], [6.03, 1.18, 6.61], [8.96, 5.64, 4.86], [10.13, 3.15, 10.16], [0.31, 3.46, 8.8], [6.44, 6.19, 8.88]], "Ta": [[2.7, 2.79, 10.05], [10.58, 7.92, 11.49], [6.46, 8.95, 9.02], [7.85, 11.42, 8.17], [7.15, 2.77, 2.47], [0.61, 3.83, 11.6], [2.11, 1.02, 3.92], [7.58, 7.98, 4.04], [8.79, 10.48, 3.5], [7.41, 12.04, 1.13], [6.2, 4.78, 0.74], [4.93, 2.1, 0.02], [4.8, 10.86, 7.98], [11.77, 9.35, 6.16], [10.33, 1.75, 7.57], [1.48, 7.34, 7.5], [3.01, 6.24, 2.82], [6.17, 9.43, 0.0], [4.41, 6.29, 6.04], [2.46, 2.07, 0.98], [0.75, 0.81, 8.82], [6.99, 0.49, 4.24], [4.66, 7.03, 11.11], [6.24, 11.72, 10.48], [11.31, 8.57, 8.87], [3.45, 4.2, 7.62], [6.67, 10.07, 5.78], [9.71, 11.71, 5.71], [0.41, 8.92, 1.49], [2.91, 0.12, 10.5], [0.72, 11.83, 6.22], [4.74, 1.07, 2.69], [1.44, 11.57, 1.29], [11.4, 5.88, 9.56], [5.27, 4.26, 10.07], [5.88, 10.19, 2.84], [4.38, 2.79, 5.19], [11.96, 1.72, 2.05], [8.57, 6.1, 2.16], [10.08, 3.77, 3.02], [1.44, 8.14, 4.23], [1.8, 5.51, 5.47], [4.26, 11.32, 0.66], [10.46, 11.26, 0.99], [9.44, 1.0, 3.1], [7.4, 2.45, 11.42], [6.15, 5.25, 4.04], [10.44, 5.16, 0.43], [8.75, 9.95, 10.62], [2.25, 5.57, 9.71], [3.4, 4.78, 0.12], [3.01, 9.48, 6.21], [6.27, 4.15, 6.91], [3.94, 9.64, 10.44], [1.53, 8.07, 10.65], [11.83, 11.1, 3.63], [1.67, 10.13, 8.48], [4.37, 11.63, 5.0], [7.75, 2.36, 8.59], [4.08, 3.76, 2.64], [11.19, 4.27, 5.94], [8.51, 2.85, 5.42], [9.71, 2.11, 0.61]]}}, "density": {"method": "The volume that VASP's r²SCAN gave after the learned potential's quench.", "known_error": "Against 31 measured amorphous metals it was 3% high on average, and its root-mean-square error in a change was 9%.", "g_per_cm3": 13.6}, "resistivity": {"method": "Calculated by the Kubo–Greenwood formula, in r²SCAN without spin, by our plane-wave PAW DFT code, at 500 eV on a shifted 3×3×3 mesh. The formula's delta function is broadened to a half-width of 0.1 eV at 1/e of its height. The conductivity is averaged over the axes. The structure is VASP's relaxed one, with no thermal motion, so the temperature enters only by the Fermi function. Spin–orbit coupling, localisation beyond the cell, and a real sample's impurities, voids and surfaces are left out.", "known_error": "It narrowly missed our bar on 93 measured amorphous metals with under 40% of Mn, Fe and Co. It was about 10% low on average, and the root-mean-square error of the logarithm was 26% (32% among films), against 53% for one constant. By a split made afterwards, the 71 that are based on transition metals give 21% against 28%, with 83% of clearly different pairs in the right order, where our bar is 85%. All ten that measure over 300 µΩ cm came out at 0.4 to 0.7 of that. Only one of the 93 held nitrogen, and none was a boride or phosphide of an early transition metal.", "cautions": ["Some of these results are doubtful; see the notes after them."], "at_300_k_microohm_cm": 157.0, "at_other_broadenings_microohm_cm": {"0.05 eV": 168.0, "0.2 eV": 151.0, "0.4 eV": 141.0}, "notes_on_the_results": {"cautions": ["In this cell, the program found no broadening at which the conductivity is level at 300 K.", "Among the checked alloys that were calculated at 100 to 200 µΩ cm, one constant did as well as this method (22%), so a small difference from another such alloy may not be real."]}}, "density_of_states": {"method": "Our sums over the same levels, in r²SCAN without spin, by our plane-wave PAW DFT code, each broadened by exp(−x²/s²) with s = 0.15 eV, and counting both spins.", "known_error": "It wasn't checked against measurements. A measured Sommerfeld coefficient is larger than the bare one, by the electrons' coupling to vibrations and spins.", "at_the_fermi_level_per_ev_and_atom": 0.77}, "run_times": ["r²SCAN ground state and Kubo–Greenwood sums in our DFT code (101 atoms): 391 s on 16 vCPUs (AMD EPYC)."]}